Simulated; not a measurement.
{"formula": "Y6AuSe3S2", "space_group": "C2/m", "property": "relaxed structure and formation energy", "method": {"name": "r²SCAN", "program": "our DFT code", "known_error": "On compounds other than oxides and halides in our tests, it missed measured formation enthalpies by 0.06 eV per atom and volumes by 1.6% on average. Its competing phases and elements may have used any of our builds. Put on one zero, their energies agreed within 0.13 meV per atom in nine of ten, but about one magnetic run in fifty ended in another state."}, "notes": ["A learned potential took the relaxation's first steps, and DFT finished it. No distortion of lower symmetry was looked for, except any that an order of spins or orbitals brings, so the crystal may be unstable against one.", "The values with spin–orbit coupling rest on a further run, with no atom moved. All the others leave it out. In our tests on six compounds, our DFT code and VASP differed by 0.01 eV per atom on average in the coupling's effect on the formation energy.", "The hull is built from a list of measured and predicted phases of these elements, in the same method. Most of those were relaxed by a learned potential and then loosely by DFT, which in a few left the potential's cell as it was.", "In our tests the cohesive energies of 22 transition metals missed by 0.4 eV per atom on average, and a compound carries its elements' errors in proportion.", "The states at the Fermi level are averaged over about 0.1 eV.", "A label such as Y1 counts that element's sites, in the structure's order.", "The formation energy is relative to hcp Y (ferromagnetic in r²SCAN, unlike the real metal; the moments lower that metal by about 40 meV per Y atom), fcc Au, trigonal Se and orthorhombic S₈.", "Our list of phases has no other structure of this formula, so none was compared."], "values": {"formation_energy_eV_per_atom": -1.943, "energy_above_hull_meV_per_atom": 0, "cohesive_energy_eV_per_atom": 5.41, "band_gap_eV": 0.0, "states_at_fermi_level_per_eV_per_atom": 0.35, "unenhanced_sommerfeld_coefficient_mJ_per_K2_per_mol_of_atoms": 0.82, "density_g_per_cm3": 6.07, "volume_Å3_per_atom": 23.51, "magnetic_order": "none", "formation_energy_with_spin_orbit_eV_per_atom": -1.956, "band_gap_with_spin_orbit_eV": 0.0, "states_at_fermi_level_with_spin_orbit_per_eV_per_atom": 0.3, "dimensions_of_bonding": 3, "is_polar": false, "nearest_neighbours_Å": {"Y–S": 2.8, "Y–Au": 2.83, "Y–Se": 2.89}, "neighbours": {"Y1": "2 S at 2.80 Å, 1 Au at 2.83 Å and 3 Se (1 at 2.90 and 2 at 2.94 Å)", "Y2": "2 S at 2.81 Å, 1 Au at 2.83 Å and 3 Se (1 at 2.89 and 2 at 2.92 Å)", "Au": "6 Y at 2.83 Å [octahedron]", "Se1": "6 Y (2 at 2.90 and 4 at 2.92 Å)", "Se2": "6 Y (2 at 2.89, 2 at 2.92 and 2 at 2.94 Å)", "S": "6 Y (2 at 2.80 and 4 at 2.81 Å)"}, "shortest_distances_of_other_pairs_Å": {"Y–Y": 3.9}, "lowest_mixture_of_other_formulas": [{"formula": "Y6AuSe5", "space_group": "C2/m", "share_of_atoms": 0.6, "formation_energy_eV_per_atom": -1.874, "structure_is_from": "Alexandria"}, {"formula": "YS", "space_group": "Fm-3m", "share_of_atoms": 0.333, "formation_energy_eV_per_atom": -2.264, "structure_is_from": "the Materials Project"}, {"formula": "YAu", "space_group": "Cmcm", "share_of_atoms": 0.067, "formation_energy_eV_per_atom": -0.957, "structure_is_from": "the Materials Project"}], "energy_above_that_mixture_meV_per_atom": 0}, "structure": {"cell": {"a": 7.005, "b": 12.115, "c": 7.043, "beta": 109.28}, "sites": [["Y", "4i", 0.2566, 0, 0.7625], ["Y", "8j", 0.2464, 0.1679, 0.2372], ["Au", "2a", 0, 0, 0], ["Se", "2d", 0, 0.5, 0.5], ["Se", "4h", 0, 0.1684, 0.5], ["S", "4g", 0, 0.3341, 0]], "relaxed_in": "r²SCAN", "before_relaxation": {"source": "a calculated one from the Alexandria database", "space_group": "C2/m", "cell": {"a": 7.021, "b": 12.155, "c": 7.047, "beta": 109.41}, "sites": [["Y", "4i", 0.2612, 0, 0.7617], ["Y", "8j", 0.2494, 0.1707, 0.2391], ["Au", "2a", 0, 0, 0], ["Se", "2d", 0, 0.5, 0.5], ["Se", "4h", 0, 0.1661, 0.5], ["S", "4g", 0, 0.334, 0]]}}, "notes_on_the_results": {"notes": ["Through its 3 Se and 2 S, each Y shares edges with 8 Y, and corners with 9 Y (Y–S/Se–Y 88 to 180°). That count leaves out Au.", "No lower state came from starting with parallel spins."]}, "run_times": {"relaxation_and_ground_state": ["The learned potential PET-MAD, first guess at the structure, which DFT may not use (12 atoms): 12 s on 4 vCPUs (AMD EPYC).", "Our DFT code, r²SCAN single point, 2 runs (12 atoms): 17 s (32 k-points, spin-polarised) and 20 s (5×5×5 k-mesh, light settings) on 4 vCPUs (AMD EPYC).", "Our DFT code, r²SCAN single point, 3 runs (12 atoms): from 7 s (5×5×5 k-mesh, spin-polarised, light settings) to 14 s (288 k-points) on 16 vCPUs (AMD EPYC), summing to 34 s.", "Our DFT code, r²SCAN relaxation (12 atoms, 135 k-points, 6 steps): 16 s on 16 vCPUs (AMD EPYC).", "Our DFT code, r²SCAN single point with band energies (12 atoms, 180 k-points, bands at 230 k-points): 22 s on 16 vCPUs (AMD EPYC).", "Our DFT code, r²SCAN single point with density of states (12 atoms, 64 k-points, 512-point k-mesh for the density of states): 18 s on 16 vCPUs (AMD EPYC).", "Our DFT code, r²SCAN+SOC single point with density of states (12 atoms, 64 k-points, 512-point k-mesh for the density of states): 42 s on 16 vCPUs (AMD EPYC).", "Together these used 38 vCPU-minutes."]}}